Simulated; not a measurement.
{"material": "amorphous SiO₂/largely crystalline HfO₂ with an oxide layer of 75% Li and 25% Ta", "family": "dipole layers between amorphous silica and largely crystalline hafnia", "design": {"dopant": "Ta", "codopant": "Li", "share": 75}, "added_cations_1e14_per_cm2": {"Li": 5.44, "Ta": 1.81}, "method": "Learned potentials made this structure. NEP89 quenched the two films, and PET-MAD relaxed them, and then, with every mass set to 25 u, melted the middle of the stack at 5000 K, held it at 3200 K for 4.5 ps, cooled it to 1400 K in 9 ps and then to 100 K, and relaxed it. r²SCAN at 500 eV (PAW, Γ point, dipole correction) then relaxed it for up to 12 steps, towards 0.12 eV/Å. Atoms tagged 0 stayed where the potentials put them, and those tagged 2 moved as one body. The undoped stacks' and crystalline oxides' values were calculated beforehand in the DFT code, with the same PAW files. A threshold shift is the vacuum step of a blank, which is the same stack with a layer of HfO₂, less this stack's.", "check_against_measurements": "This method missed its check: for six elements, differences between mean shifts were 0.32 V off, where 0.25 was allowed and predicting no change gives 0.44. That supports a large change's direction, and not its size. The other quantities are unchecked. No measured shift was compared for Li.", "limits": "There is no silicon channel, gate metal or fixed charge, and the layer was put at the interface by hand. The potentials have no explicit long-range electrostatics. PET-MAD's energies favour large dipoles more than r²SCAN's do, so it probably exaggerates differences between layers. The slab's free faces can set its gap. The melt's height is fixed by an assumed volume for each oxide, which the added thickness mostly repeats.", "note": "This is one small glass. Its step scatters from glass to glass by 0.6 to 1.2 V, depending on the layer, so only the mean of many is a prediction. A state's shares are as the DFT code divides it among the atoms, and another division would give other shares.", "zero_of_the_shifts": "The blank only adds HfO₂ to HfO₂, which should shift nothing, yet its vacuum step lies 0.26 ± 0.05 V from that of the stack with no layer, for an unknown cause. So the zero of these shifts is unsure by about that much, and those from the blank were mostly more negative than the measured ones.", "threshold_shift_of_all_cells_V": {"mean": -0.899, "standard_error": 0.077, "cells": 127, "mean_from_the_stack_with_no_layer": -0.644}, "r2SCAN": {"vacuum_step_hafnia_less_silica_eV": -0.762, "slab_gap_eV": 3.732, "highest_filled_state_shares": {"Si": 0.02, "O": 0.94, "Hf": 0.01, "Li": 0.03, "Ta": 0.0}, "lowest_empty_state_shares": {"Si": 0.0, "O": 0.33, "Hf": 0.14, "Li": 0.01, "Ta": 0.52}, "threshold_shift_V": -0.485, "largest_force_left_eV_per_angstrom": 0.097, "dopants": {"Li": {"effective_coordination_number": 3.21, "oxygen_bond_angstrom": 2.007, "share_of_its_oxygens_on_Si": 0.53, "share_of_its_oxygens_on_Hf": 0.63}, "Ta": {"effective_coordination_number": 5.11, "oxygen_bond_angstrom": 1.951, "share_of_its_oxygens_on_Si": 0.18, "share_of_its_oxygens_on_Hf": 0.82}}, "Si_O_Si_bridges": 42, "oxygens_on_one_Si": 12, "O_O_bonds": 0}, "structure_from_the_learned_potentials": {"cell_angstrom": [10.5, 10.5, 28.0], "elements": "Si O O O O O O Si O Si O O Si O Si Si O O O O O O O Si O Si Si Si O Si O O Si O Si O O O Si Si O O O O O O Si Si O O O O O O Si Si O O O O O Si Si O O O O Si O Si O Si Hf O O Hf O O Hf Hf Hf O O Hf O O Hf O O O O O O Hf Hf O O Hf O O O O O O O O Hf O O Hf O O Hf Hf O O Hf O O O O O O Hf O Hf O O O Hf O O O Hf Hf Hf Hf O O O O O Hf Hf O Li O O Li O Li Li O Ta Ta Li O O O Li", "tags": "1110101010101110100110010101011000111110100101100001110011010011010000012111122211122211212122121112111211122212212212112221211112122121212122221111111111111111", "positions_angstrom": [[8.814, 5.75, 11.651], [2.91, 9.913, 11.184], [0.92, 5.226, 13.815], [4.388, 4.452, 6.097], [2.138, 7.713, 11.976], [7.135, 4.186, 6.03], [1.146, 1.074, 11.094], [8.097, 5.47, 6.406], [6.07, 3.992, 16.04], [2.338, 1.19, 5.842], [6.436, 1.162, 9.85], [5.652, 2.505, 7.475], [5.533, 7.683, 9.665], [6.878, 6.796, 9.808], [1.142, 4.98, 12.233], [0.326, 8.301, 8.467], [8.142, 9.9, 11.055], [5.387, 7.601, 8.075], [7.51, 8.94, 7.008], [0.638, 1.566, 13.905], [4.396, 6.964, 12.953], [2.685, 3.723, 7.81], [7.8, 0.941, 7.599], [0.324, 2.471, 10.788], [9.202, 10.196, 5.453], [6.59, 10.401, 10.918], [0.176, 9.542, 5.784], [3.406, 6.737, 11.716], [9.549, 5.746, 5.705], [2.769, 1.02, 11.059], [8.593, 7.367, 11.716], [5.148, 8.707, 5.813], [6.307, 1.23, 8.246], [0.181, 9.492, 7.398], [1.622, 8.917, 11.048], [8.045, 4.812, 10.481], [9.482, 8.253, 9.382], [4.235, 7.005, 10.362], [7.323, 5.396, 9.121], [5.132, 10.328, 6.069], [9.333, 2.241, 11.196], [1.743, 5.409, 5.869], [5.978, 4.854, 8.311], [1.108, 3.414, 11.886], [0.517, 6.892, 7.676], [3.272, 1.719, 9.668], [4.726, 6.732, 14.511], [0.481, 6.482, 6.102], [0.49, 7.967, 5.317], [2.345, 2.781, 5.384], [3.814, 0.568, 5.524], [5.771, 9.137, 10.305], [1.561, 8.544, 9.474], [10.422, 5.644, 11.39], [2.765, 4.144, 6.239], [6.256, 7.944, 6.744], [8.278, 5.054, 12.984], [4.363, 8.049, 15.39], [8.501, 5.274, 7.981], [3.5, 1.726, 12.281], [6.557, 0.323, 5.407], [7.849, 10.387, 6.337], [0.626, 0.46, 15.031], [0.085, 9.196, 11.569], [1.267, 0.123, 5.212], [0.859, 2.792, 9.283], [5.297, 0.058, 7.695], [2.272, 2.344, 8.555], [1.971, 1.234, 7.425], [5.749, 4.013, 6.921], [7.004, 6.656, 6.126], [9.164, 8.659, 10.918], [10.086, 2.204, 22.353], [1.853, 0.485, 19.016], [7.136, 4.038, 19.035], [0.917, 5.701, 18.715], [1.547, 6.316, 16.842], [3.688, 3.952, 22.779], [2.245, 7.451, 21.258], [4.836, 5.7, 22.346], [0.277, 5.118, 15.693], [3.457, 2.244, 17.453], [7.358, 7.475, 19.17], [10.084, 5.703, 22.361], [6.086, 5.702, 20.761], [6.128, 0.45, 22.727], [1.316, 2.319, 18.059], [1.898, 3.964, 19.12], [8.936, 7.454, 22.788], [7.496, 0.29, 19.104], [8.939, 0.46, 22.787], [9.925, 9.382, 17.762], [8.937, 3.951, 22.783], [4.834, 9.198, 22.351], [1.124, 9.113, 18.664], [0.835, 9.196, 20.776], [6.526, 3.052, 13.455], [8.235, 3.611, 17.403], [7.567, 5.929, 17.251], [0.879, 3.954, 22.726], [8.807, 4.177, 15.44], [4.988, 7.629, 18.252], [7.338, 1.904, 16.938], [3.363, 9.2, 20.964], [2.185, 7.359, 19.121], [2.578, 9.028, 17.211], [3.462, 0.328, 16.734], [8.615, 2.204, 20.964], [0.879, 0.453, 22.726], [7.501, 7.453, 21.254], [10.035, 7.207, 18.812], [3.687, 7.451, 22.778], [10.086, 9.202, 22.363], [6.058, 5.819, 18.636], [8.614, 9.205, 20.977], [3.36, 5.701, 20.962], [8.631, 0.438, 17.225], [0.842, 2.202, 20.77], [4.296, 5.271, 17.799], [9.772, 2.081, 17.841], [0.834, 5.706, 20.774], [3.366, 2.2, 20.969], [6.128, 3.958, 22.726], [3.786, 3.862, 16.265], [3.688, 0.449, 22.782], [6.191, 9.255, 18.67], [4.285, 0.321, 14.938], [3.862, 3.019, 14.518], [9.548, 0.132, 15.448], [7.502, 0.454, 21.259], [9.649, 7.006, 15.925], [8.613, 5.704, 20.973], [6.127, 7.448, 22.722], [3.432, 7.145, 17.036], [7.499, 3.954, 21.254], [4.981, 1.622, 13.59], [4.834, 2.201, 22.358], [7.514, 9.023, 17.056], [6.088, 2.208, 20.776], [3.708, 5.738, 15.314], [0.878, 7.453, 22.736], [6.088, 9.197, 20.769], [2.25, 3.951, 21.253], [2.251, 0.45, 21.255], [10.02, 4.693, 17.684], [10.318, 8.562, 14.987], [1.642, 3.736, 16.339], [4.924, 0.08, 18.034], [2.092, 2.598, 13.508], [1.439, 0.959, 16.418], [3.104, 9.23, 14.231], [6.053, 1.75, 18.737], [2.661, 5.314, 11.723], [8.711, 7.514, 17.483], [7.114, 4.477, 14.536], [10.076, 0.858, 12.496], [6.043, 0.422, 12.32], [1.324, 9.558, 14.622], [6.249, 6.19, 14.479], [7.857, 3.13, 11.754]]}, "structure_after_r2SCAN": {"cell_angstrom": [10.5, 10.5, 28.0], "elements": "Si O O O O O O Si O Si O O Si O Si Si O O O O O O O Si O Si Si Si O Si O O Si O Si O O O Si Si O O O O O O Si Si O O O O O O Si Si O O O O O Si Si O O O O Si O Si O Si Hf O O Hf O O Hf Hf Hf O O Hf O O Hf O O O O O O Hf Hf O O Hf O O O O O O O O Hf O O Hf O O Hf Hf O O Hf O O O O O O Hf O Hf O O O Hf O O O Hf Hf Hf Hf O O O O O Hf Hf O Li O O Li O Li Li O Ta Ta Li O O O Li", "tags": "1110101010101110100110010101011000111110100101100001110011010011010000012111122211122211212122121112111211122212212212112221211112122121212122221111111111111111", "positions_angstrom": [[8.958, 5.619, 11.64], [3.008, 9.825, 11.138], [1.119, 5.078, 13.811], [4.388, 4.452, 6.097], [2.19, 7.599, 11.884], [7.135, 4.186, 6.03], [1.251, 0.973, 11.086], [8.097, 5.47, 6.406], [6.351, 3.712, 16.028], [2.338, 1.19, 5.842], [6.49, 1.117, 9.847], [5.652, 2.505, 7.475], [5.584, 7.646, 9.66], [6.944, 6.784, 9.788], [1.29, 4.852, 12.225], [0.326, 8.301, 8.467], [8.206, 9.787, 11.034], [5.387, 7.601, 8.075], [7.51, 8.94, 7.008], [0.957, 1.333, 13.947], [4.397, 6.969, 13.065], [2.685, 3.723, 7.81], [7.8, 0.941, 7.599], [0.413, 2.363, 10.824], [9.202, 10.196, 5.453], [6.678, 10.327, 10.877], [0.176, 9.542, 5.784], [3.497, 6.662, 11.756], [9.549, 5.746, 5.705], [2.879, 0.939, 11.035], [8.718, 7.235, 11.722], [5.148, 8.707, 5.813], [6.307, 1.23, 8.246], [0.181, 9.492, 7.398], [1.696, 8.859, 11.022], [8.098, 4.76, 10.468], [9.507, 8.194, 9.389], [4.358, 6.923, 10.424], [7.347, 5.366, 9.129], [5.132, 10.328, 6.069], [9.442, 2.121, 11.29], [1.743, 5.409, 5.869], [5.978, 4.854, 8.311], [1.253, 3.284, 11.899], [0.517, 6.892, 7.676], [3.302, 1.705, 9.644], [4.964, 6.52, 14.524], [0.481, 6.482, 6.102], [0.49, 7.967, 5.317], [2.345, 2.781, 5.384], [3.814, 0.568, 5.524], [5.81, 9.11, 10.258], [1.586, 8.555, 9.435], [10.568, 5.508, 11.367], [2.765, 4.144, 6.239], [6.256, 7.944, 6.744], [8.504, 4.849, 12.958], [4.796, 7.8, 15.509], [8.501, 5.274, 7.981], [3.667, 1.595, 12.253], [6.557, 0.323, 5.407], [7.849, 10.387, 6.337], [1.018, 0.171, 15.02], [0.16, 9.108, 11.58], [1.267, 0.123, 5.212], [0.87, 2.745, 9.308], [5.297, 0.058, 7.695], [2.272, 2.344, 8.555], [1.971, 1.234, 7.425], [5.749, 4.013, 6.921], [7.004, 6.656, 6.126], [9.24, 8.562, 10.942], [10.554, 1.841, 22.347], [2.269, 0.123, 19.013], [7.569, 3.705, 19.011], [1.32, 5.346, 18.717], [1.931, 5.989, 16.872], [4.156, 3.59, 22.774], [2.714, 7.088, 21.252], [5.304, 5.338, 22.34], [0.604, 4.847, 15.712], [3.822, 1.915, 17.422], [7.812, 7.126, 19.162], [10.552, 5.34, 22.356], [6.554, 5.339, 20.755], [6.596, 0.088, 22.721], [1.716, 1.942, 18.096], [2.311, 3.612, 19.106], [9.404, 7.091, 22.782], [7.932, -0.058, 19.09], [9.408, 0.097, 22.782], [10.308, 9.073, 17.778], [9.405, 3.589, 22.777], [5.303, 8.836, 22.346], [1.502, 8.74, 18.672], [1.304, 8.834, 20.77], [6.789, 2.818, 13.461], [8.645, 3.278, 17.376], [7.914, 5.648, 17.193], [1.347, 3.592, 22.72], [9.122, 3.909, 15.422], [5.402, 7.29, 18.328], [7.73, 1.58, 16.903], [3.832, 8.837, 20.958], [2.627, 6.999, 19.117], [2.938, 8.705, 17.223], [3.842, -0.008, 16.735], [9.083, 1.842, 20.958], [1.348, 0.09, 22.72], [7.969, 7.09, 21.248], [10.497, 6.927, 18.821], [4.156, 7.088, 22.773], [10.555, 8.84, 22.357], [6.47, 5.474, 18.623], [9.082, 8.842, 20.971], [3.828, 5.339, 20.957], [9.028, 0.12, 17.202], [1.31, 1.839, 20.765], [4.683, 4.948, 17.818], [10.161, 1.773, 17.823], [1.302, 5.343, 20.768], [3.835, 1.837, 20.964], [6.597, 3.595, 22.72], [4.059, 3.594, 16.294], [4.156, 0.086, 22.776], [6.605, 8.919, 18.664], [4.596, 0.11, 14.913], [4.096, 2.882, 14.486], [9.952, -0.222, 15.434], [7.97, 0.092, 21.254], [10.05, 6.727, 15.937], [9.081, 5.342, 20.967], [6.596, 7.085, 22.716], [3.821, 6.843, 17.115], [7.967, 3.592, 21.248], [5.16, 1.47, 13.577], [5.303, 1.839, 22.353], [7.914, 8.69, 17.049], [6.557, 1.845, 20.77], [3.998, 5.507, 15.354], [1.346, 7.091, 22.73], [6.557, 8.835, 20.763], [2.718, 3.588, 21.248], [2.719, 0.088, 21.249], [10.356, 4.432, 17.704], [10.728, 8.284, 14.963], [1.947, 3.435, 16.355], [5.344, -0.263, 18.002], [2.325, 2.466, 13.518], [1.817, 0.637, 16.424], [3.538, 8.965, 14.182], [6.501, 1.41, 18.732], [2.816, 5.208, 11.752], [9.121, 7.208, 17.51], [7.385, 4.224, 14.548], [10.24, 0.774, 12.614], [6.17, 0.285, 12.303], [1.746, 9.301, 14.568], [6.429, 5.878, 14.307], [7.984, 3.046, 11.81]]}, "run_times": ["melt and quench of 2 cells with the learned potential PET-MAD, 64 runs (160 atoms): 2,686 to 5,239 s each on 4 vCPUs (AMD EPYC, Intel Xeon).", "r²SCAN relaxation, 127 runs (160 atoms): 99 to 911 s each on 16 vCPUs (AMD EPYC, Intel Xeon).", "HSE06 single point, 3 runs (160 atoms): 622 to 738 s each on 16 vCPUs (Intel Xeon)."]}